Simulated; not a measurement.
{"formula": "RhIrPt14", "space_group": "Amm2", "property": "Mössbauer parameters", "of": {"nucleus": "193Ir"}, "method": {"name": "r²SCAN", "program": "dft", "known_error": "These runs use the DFT code's usual PAW data, as the ground state did."}, "notes": ["The hyperfine field rests on the calculated magnetic order, leaves out its orbital and dipolar parts, which can be as large, and isn't given as a value. It has hardly been tested at this nucleus, and may be several times off.", "Spin–orbit coupling is left out, which can move the gradients at and beside Ir and Pt. In our tests it moved some heavy elements' by next to nothing, and Bi's in Bi₂Se₃ by over half.", "The gradients are those of the magnetic state, whose order, uneven filling of the orbitals or slight distortion can give a site a gradient or an asymmetry that the structure's symmetry forbids.", "The remaining notes are on the crystal's structure and ground state.", "r²SCAN can give a metal moments that are too large, or that the real one lacks, and can choose the wrong order."], "caution": "The crystal's structure or ground state is in some doubt; see the notes after the results.", "values": {"sites": {"Ir": {"isomer_shift_mm_per_s": -0.48, "quadrupole_splitting_mm_per_s": 0.34, "Vzz_1e21_V_per_m2": 2.14, "asymmetry": 0.44, "Vzz_axis": "along a", "contact_hyperfine_field_T": null}}}, "structure": {"cell": {"a": 9.195, "b": 5.523, "c": 9.577}, "sites": [["Rh", "2a", 0, 0, 0], ["Ir", "2a", 0, 0, 0.5001], ["Pt", "2b", 0.5, 0, 0.1672], ["Pt", "2b", 0.5, 0, 0.6672], ["Pt", "4c", 0.2476, 0, 0.3346], ["Pt", "4c", 0.2489, 0, 0.8344], ["Pt", "4d", 0, 0.2497, 0.7505], ["Pt", "4e", 0.5, 0.2499, 0.4176], ["Pt", "8f", 0.2453, 0.2498, 0.5831]], "relaxed_in": "r²SCAN", "starting_structure": "a calculated one from the Alexandria database"}, "ground_state": {"method": "r²SCAN", "program": "dft", "energy_above_hull_meV_per_atom": 53, "magnetic_order": "ferromagnetic"}, "notes_on_the_results": {"notes": ["The parameters are for atoms at rest. Velocities are for the γ ray of 73 keV. The splitting has the sign of eQVzz, for the ground level's tabulated quadrupole moment Q of +751 mb (Stone, IAEA, INDC(NDS)-0833, 2021).", "At Ir, a coarser mesh of k-points changes the quadrupole splitting by 0.04 mm/s.", "At Ir the calculation gives a contact hyperfine field of −30.6 T, counted as positive along the crystal's net spin moment.", "By Löwdin's projections in the DFT code, Ir's d orbitals hold 7.87 electrons, and dxy + dx²−y² − (dxz + dyz)/2 − dz² is +0.06, with z along the axis of Vzz. These counts move charge from anions to cations, so they compare only between sites with like neighbours, and to about 0.03 electron. A positive imbalance makes Vzz more positive, but uneven p orbitals, which aren't counted, often outweigh it.", "The isomer shift is against Ir metal, from the density at the nucleus by a straight line that is fitted to the measured shifts of 7 sites. So few sites make the known error itself unsure, and five of them are complex ions, which we calculated in salts of our own choice.", "The remaining notes are on the crystal's structure and ground state.", "The ground state leaves out spin–orbit coupling, which is strong on Rh, and can change or remove the moments, and with them the order and any gap.", "A further run with spin–orbit coupling ended with markedly other moments than the ground state's, which may or may not be the coupling's doing."]}, "run_times": {"this_property": ["r²SCAN single point with electric field gradients (16 atoms, 768 k-points, spin-polarised): 2.9 min on 16 vCPUs (Intel Xeon).", "r²SCAN single point with electric field gradients on a coarser k-mesh as a check (16 atoms, 384 k-points, spin-polarised): 10 min on 16 vCPUs (Intel Xeon).", "r²SCAN single point (16 atoms, 960 k-points, spin-polarised): 7.6 min on 16 vCPUs (Intel Xeon).", "Together these used 5.6 vCPU-hours."]}}